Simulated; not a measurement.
{"formula": "NiPd2S2", "space_group": "Ibam", "property": "Bader charges", "method": {"name": "r²SCAN, with Bader's analysis of the density", "program": "our DFT code", "known_error": "In our tests on over 100 crystals, our DFT code's and VASP's mean charges of an element differed by 0.01 e in the median, and by about 0.3 e at most, in perchlorates, where our DFT code's match a calculation with all the electrons."}, "notes": ["A Bader charge is not an oxidation state: in a salt it's usually smaller, and in an alloy it also counts how the atoms share the space.", "Our own script averages the atoms' charges, and gives any maximum of the density on a bond between two like atoms of a non-metal or metalloid to those atoms.", "Electrons between the atoms, as in an electride, count as an atom's unless the density has a maximum there."], "structure": {"cell": {"a": 5.839, "b": 10.231, "c": 4.858}, "sites": [["Ni", "4a", 0, 0, 0.25], ["Pd", "8j", 0.1192, 0.379, 0], ["S", "8j", 0.2164, 0.1387, 0]], "relaxed_in": "r²SCAN", "starting_structure": "a calculated one from the Alexandria database"}, "values": {"mean_charges_e": {"Ni": 0.42, "Pd": 0.26, "S": -0.47}, "mean_basin_volumes_Å3": {"Ni": 9.8, "Pd": 15.2, "S": 16.1}}, "ground_state": {"method": "r²SCAN", "program": "our DFT code", "energy_above_hull_meV_per_atom": 112, "magnetic_order": "none"}, "run_times": {"this_property": ["Our DFT code, r²SCAN single point with Bader charges (10 atoms, 600 k-points): 31 s on 4 vCPUs (AMD EPYC)."]}}